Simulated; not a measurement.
{"formula": "CsTlTiTe3", "space_group": "C2/c", "property": "orbital make-up of the electronic states", "method": {"name": "r²SCAN+rVV10, with Löwdin's projections of the states", "program": "our DFT code", "known_error": "In our tests on 61 crystals, our DFT code and VASP agreed within 0.05 eV on a centre and 1 point on a share nine times in ten, but another choice of orbitals often changes a share by 10 to 60% of itself, and typically moves a centre by 0.1 eV, or by 0.3 for an early metal's d and 0.7 for a metal's p."}, "notes": ["Our DFT code projects the states on free atoms' orbitals, made orthogonal by Löwdin's method, and our own script averages over energy, so counts and shares are approximate.", "A shell's centre is the mean energy of the middle 80% of its filled states, over all its element's atoms, and its marks are the means around their 10% and 90% points. Its count includes its share of the bonds, so a formally empty shell has one too.", "Energies are from the valence-band top, and states are counted down to −17 eV. A shell may have gaps between its marks, so its centre is a mean and needn't be a level. Weight in a distant band can pull a mark far out, and the centre too.", "The shares of the highest filled and the lowest empty state are means over any states that are degenerate with them. Those within 0.3 eV can differ, since a flatter band nearby can outweigh that state.", "The rest of the states lies in shells that aren't named, such as most elements' outer s, or in no orbital, as between the atoms. Most metals' empty p shells aren't projected on, so their neighbours' counts and shares take in part of that weight.", "The empty d shell of Cs isn't projected on, so the other atoms' shares take in part of that weight.", "These states are calculated without spin–orbit coupling, which would split Cs 5p, Te 5p and Tl 6p.", "The remaining notes are on the crystal's structure and ground state.", "Without spin–orbit coupling, a narrow gap in r²SCAN+rVV10 of a compound of Sb, Te, Hg or Tl can be too wide as well as too narrow."], "structure": {"cell": {"a": 7.745, "b": 16.683, "c": 7.363, "beta": 107.36}, "sites": [["Cs", "4e", 0, 0.247, 0.25], ["Tl", "4e", 0, 0.9029, 0.25], ["Ti", "4e", 0, 0.544, 0.25], ["Te", "4e", 0, 0.6995, 0.25], ["Te", "8f", 0.2333, 0.4563, 0.5186]], "relaxed_in": "r²SCAN+rVV10", "starting_structure": "a calculated one from the Alexandria database"}, "values": {"filled_shells": {"Cs 5p": {"electrons_per_atom": 6.0, "centre_eV": -8.79, "lower_mark_eV": -9.0, "upper_mark_eV": -8.6}, "Tl 6s": {"electrons_per_atom": 1.9, "centre_eV": -5.08, "lower_mark_eV": -6.3, "upper_mark_eV": -1.2}, "Tl 6p": {"electrons_per_atom": 1.2, "centre_eV": null, "lower_mark_eV": null, "upper_mark_eV": -1.1}, "Ti 3d": {"electrons_per_atom": 2.7, "centre_eV": -2.04, "lower_mark_eV": -4.8, "upper_mark_eV": -0.9}, "Te 5s": {"electrons_per_atom": 1.8, "centre_eV": -10.65, "lower_mark_eV": -11.6, "upper_mark_eV": -8.9}, "Te 5p": {"electrons_per_atom": 4.6, "centre_eV": -2.06, "lower_mark_eV": -3.9, "upper_mark_eV": -0.6}}, "shares_within_0.3_eV_of_the_valence_band_top_percent": {"Te 5p": 81, "Tl 6s": 6, "Ti 3d": 5, "Tl 6p": 4, "Te 5s": 1, "the rest": 4}, "shares_within_0.3_eV_of_the_conduction_band_bottom_percent": {"Ti 3d": 78, "Te 5p": 12, "Tl 6p": 4, "Te 5s": 1, "the rest": 5}, "shares_of_the_highest_filled_state_percent": {"Te 5p": 84, "Tl 6s": 7, "Ti 3d": 4, "Tl 6p": 2, "Te 5s": 1, "the rest": 4}, "shares_of_the_lowest_empty_state_percent": {"Ti 3d": 77, "Te 5p": 8, "Tl 6p": 6, "Te 5s": 1, "the rest": 8}}, "ground_state": {"method": "r²SCAN+rVV10", "program": "our DFT code", "energy_above_hull_meV_per_atom": 51, "magnetic_order": "none"}, "notes_on_the_results": {"notes": ["Part of Tl 6p lies far down, among the s bands, which pull its lower mark down to −10.9 eV, and can pull its centre too, which comes out at −3.88 eV, so neither is given as a value.", "The highest energy at which Cs 5p holds most of the states is −8.46 eV, and the next band begins 2.40 eV above that."]}, "run_times": {"this_property": ["Our DFT code, r²SCAN+rVV10 single point with density of states (12 atoms, 100 k-points, 8×8×8 k-mesh for the density of states): 81 s on 16 vCPUs (Intel Xeon)."]}}